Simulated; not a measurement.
{"formula": "SrMoCoP2", "space_group": "I-4m2", "property": "magnetic ordering temperature, exchange couplings and magnons", "method": {"name": "r²SCAN linear response, with a classical Monte Carlo", "program": "The DFT code and UppASD 6.0.2"}, "notes": ["The spins are turned slightly, with all the electrons free to relax, and the energy is mapped on E = −Σ J e·e over pairs of unit vectors, so a positive J favours parallel spins.", "The model leaves out anisotropy, which can hold a collinear order against a small gain.", "The Curie–Weiss temperature is much rougher than an ordering temperature, and can have the wrong sign where couplings compete.", "A coupling's neighbours are the number of such pairs that an atom of its first site has, on average.", "The remaining notes are on the crystal's structure and ground state.", "r²SCAN puts the magnetic metals Cr, Fe and Co too low in energy beside many of their compounds, so one that has been made can seem unstable, most of all where that element is among its competing phases.", "r²SCAN can give a metal moments that are too large, or that the real one lacks, and can choose the wrong order."], "caution": "Some of these results are doubtful; see the notes after them.", "values": {"neel_temperature_K": null, "mean_field_temperature_K": null, "curie_weiss_temperature_K": 370, "model_keeps_the_order": false, "magnon_bandwidth_meV": null, "mean_spins_with_what_they_induce_μB": {"Co": 1.47}, "chief_couplings": [{"pair": "Co–Co", "distance_Å": 3.89, "neighbours": 4, "spins": "opposed", "J_meV": 0.7}, {"pair": "Co–Co", "distance_Å": 5.5, "neighbours": 4, "spins": "parallel", "J_meV": 20.8}, {"pair": "Co–Co", "distance_Å": 6.7, "neighbours": 8, "spins": "half opposed", "J_meV": 1.3}, {"pair": "Co–Co", "distance_Å": 7.78, "neighbours": 4, "spins": "parallel", "J_meV": -1.0}, {"pair": "Co–Co", "distance_Å": 8.67, "neighbours": 16, "spins": "half opposed", "J_meV": 0.7}, {"pair": "Co–Co", "distance_Å": 8.7, "neighbours": 8, "spins": "opposed", "J_meV": -0.6}]}, "structure": {"cell": {"a": 3.89, "c": 12.224}, "sites": [["Sr", "2a", 0, 0, 0], ["Mo", "2c", 0, 0.5, 0.25], ["Co", "2d", 0, 0.5, 0.75], ["P", "4e", 0, 0, 0.3559]], "relaxed_in": "r²SCAN", "starting_structure": "a calculated one from the Alexandria database"}, "ground_state": {"method": "r²SCAN", "program": "dft", "energy_above_hull_meV_per_atom": 78, "magnetic_order": "antiferromagnetic"}, "notes_on_the_results": {"notes": ["With all its spins parallel, the crystal lies 22 meV per spin above this order in r²SCAN, which is far more than in the model. So its spins don't follow the model, and none of these values can be relied on.", "In this calculation it is a metal.", "All of one atom's couplings add up to: Co +81.4 meV. In such a sum each counts as positive where it favours this order. The model fades them out between 12 and 24 Å, and each sum is of the faded ones, though the chief couplings are given whole. In the model, parallel spins lie 7.3 meV per spin below this order, with the structure held.", "Cooled in UppASD, the model ends in another collinear order, 7.3 meV per spin below this order. That gain is 15.3% of the cooled state's energy. In that state the Co–Co pairs at 6.70 Å that are opposed in this order have a mean cosine of +1.00, and the Co–Co pairs at 8.67 Å that are opposed in this order have a mean cosine of +1.00.", "In a classical Monte Carlo (UppASD) the cooled state orders at 260 K, against 370 K in mean field. Since that state isn't the collinear order that was calculated, neither of its temperatures is given as a value. Couplings from small turns may not hold so far from the calculated order, so they suggest only that turning some spins would lower it.", "The response is on a k-mesh of 576 points, with a smearing of 0.1 eV.", "A metal's distant couplings converge slowly. In our test on 142 metals of up to 16 atoms, by the force theorem, a k-mesh 1.5 times as fine, with the couplings faded out by 36 Å, changed the mean-field temperature by a median 1%. It changed those stiffnesses and magnon speeds that we would give as values by a median 3%, and one in ten by over 14%, and it reversed the order's stability against small turns in 9 of the metals."]}, "run_times": {"this_property": ["r²SCAN single point (10 atoms, 96 k-points, spin-polarised, light settings): 14 s on 4 vCPUs (Intel Xeon).", "r²SCAN single point with exchange couplings (10 atoms, 576 k-points, spin-polarised): 4.1 min on 16 vCPUs (Intel Xeon).", "UppASD, classical Heisenberg Monte Carlo temperature scan with the model's ground state (2 spins and 626 couplings per cell, supercells of some thousands of spins): 6.0 min on 2 vCPUs (AMD EPYC).", "Together these used 78 vCPU-minutes."]}}